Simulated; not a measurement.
{"formula": "BaTiO3", "space_group": "R3m", "property": "a dopant's or impurity's charge states, levels and formation energy", "of": {"defect": "Cd on Ti's site"}, "series": ["Guests on Ti's site in BaTiO3 (R3m)", "Cd on Ti's site in different crystals"], "results": {"r²SCAN": {"method": {"name": "r²SCAN supercell at one k-point, searched from several starting structures in PBEsol, corrected for its size, and set against HSE06's band edges, with the energies of the states that are stable or nearly so from a larger supercell of 130 atoms", "program": "VASP 6.6.1 for the supercells and the alignment of the band edges, and our DFT code for the host's permittivities, gap in HSE06 and competing phases, with our own scripts for the search, the relaxations and the size correction", "known_error": "As it's run here, against 16 measured levels of s and p elements on a site (12 in Si or Ge), this method was 0.09 eV off on average, or 7% of the gap (34% at worst), where guessing mid-gap is 31% off. That passed our mark. It gave no value for 2 more. The tests of the method as it's run here weren't blind: the calculation, and our rules for which values count, were refined after results on those cases had been seen, though nothing was fitted to them. Formation energies were checked only for 8 interstitial 3d metals in Si, and were 0.43 eV (16%) from measured ones on average, and mostly too low.", "formation_energies": "They are VASP's, all raised by 0.01 eV, which is our DFT code's difference from it on single points at a charge of −2, each with its own elements. That is because VASP's PAW files here are lighter. At a charge of 0 the shifted energy still lies about 0.18 eV above our DFT code's."}, "values": {"host_band_gap_in_HSE06_eV": 3.96, "stable_charges": [0, -2], "further_charges_may_be_stable": true, "transition_levels": [{"charges": "0/-2", "above_valence_band_eV": 0.72, "below_conduction_band_eV": 3.24}], "formation_energy_with_fermi_level_at_valence_band_top_eV": {"0": 2.46, "-2": 3.91}, "formation_energy_with_fermi_level_in_mid_gap_eV": -0.05, "growth_for_these_energies": {"favours_the_defect": "most", "chemical_potentials_from_elements_at_0_K_eV": {"Cd": -1.42, "Ti": -8.9}, "in_equilibrium_with": ["O₂ gas at 1000 K and 1 bar", "solid CdO from the Materials Project", "solid Ba₂TiO₄ from the Materials Project"]}}, "bader_charges": {"method": "Bader's partition of r²SCAN's density in our DFT code, on VASP's structures and spins, in units of e. They are usually much smaller than formal charges.", "by_the_cell's_charge": {"0": {"guest": 1.32, "atom_that_it_replaces": 2.3, "nearest_neighbours": [{"element": "O", "count": 6, "mean_charge": -1.17, "in_the_perfect_crystal": -1.29}]}, "−2": {"guest": 1.32, "atom_that_it_replaces": 2.3, "nearest_neighbours": [{"element": "O", "count": 6, "mean_charge": -1.27, "in_the_perfect_crystal": -1.29}]}}}, "second_code": {"method": "Our DFT code repeated the stable states in r²SCAN as single points on VASP's structures and spins, with its own PAW files and its own energies of the elements. It then searched each for a lower electronic state, with the spin free and the atoms held. The structures, the band edges, any change in a larger supercell and any hydrogen-like estimate are taken from the first calculation, so those aren't checked.", "levels_above_valence_band": {"(0/−2)": {"VASP_eV": 0.72, "dft_eV": 0.81, "difference_as_percent_of_the_gap": 2.3}}, "formation_energy_from_the_elements_in_mid_gap": {"VASP_eV": 7.43, "dft_eV": 7.43, "difference_as_percent": 0.1}, "search_by_charge": {"0": "It found no state more than 0.05 eV lower.", "−2": "It found no state more than 0.05 eV lower."}}}, "HSE06": {"method": {"name": "HSE06 supercell at one k-point, with the atoms relaxed from where r²SCAN left them after a search in PBEsol, and corrected for its size, with r²SCAN's changes of energy in a larger supercell of 130 atoms", "program": "Our DFT code, after the semilocal runs in VASP 6.6.1, with our own scripts for the search, the relaxations and the size correction", "known_error": "As it's run here, against 18 measured levels of s and p elements on a site (13 in Si or Ge), this method was 0.08 eV off on average, or 9% of the gap (36% at worst), and mostly too high, where guessing mid-gap is 32% off. That passed our mark. The tests of the method as it's run here weren't blind: the calculation, and our rules for which values count, were refined after results on those cases had been seen, though nothing was fitted to them."}, "values": {"host_band_gap_eV": 4.16, "stable_charges": [0, -2], "further_charges_may_be_stable": true, "transition_levels": [{"charges": "0/-2", "above_valence_band_eV": 0.93, "below_conduction_band_eV": 3.23}]}}, "DD-RSH-CAM": {"method": {"name": "DD-RSH-CAM supercell at one k-point, with the atoms relaxed from where r²SCAN left them after a search in PBEsol, and corrected for its size, with r²SCAN's changes of energy in a larger supercell of 130 atoms", "program": "Our DFT code, after the semilocal runs in VASP 6.6.1, with our own scripts for the search, the relaxations and the size correction", "known_error": "As it's run here, against 16 measured levels of s and p elements on a site (13 in Si or Ge), this method was 0.10 eV off on average, or 10% of the gap (42% at worst), and mostly too high, where guessing mid-gap is 31% off. That passed our mark. It gave no value for 2 more. The tests of the method as it's run here weren't blind: the calculation, and our rules for which values count, were refined after results on those cases had been seen, though nothing was fitted to them."}, "values": {"host_band_gap_eV": 5.19, "stable_charges": [0, -2], "further_charges_may_be_stable": true, "transition_levels": [{"charges": "0/-2", "above_valence_band_eV": 1.52, "below_conduction_band_eV": 3.67}]}}}, "formation_energy_from_the_elements_in_mid_gap": {"about": "The guest comes from its element at 0 K, and any atom that it replaces returns to its own, so no compound limits their chemical potentials. The Fermi level is in the middle of HSE06's gap, and each method has its own lowest charge there. The elements have r²SCAN's structures and magnetic orders in each method, but for weak moments and moves worth under 0.05 eV, and any change that r²SCAN found in a larger supercell is added in each. Unless it's noted otherwise, the r²SCAN and rev-vdW-DF2 values are VASP's, shifted by our DFT code's difference from it on single points in r²SCAN. The HSE06 value comes from the same code and supercells as its levels, with no dispersion forces. The rev-vdW-DF2 value comes from single points in VASP on r²SCAN's structures and spins, at each charge within 0.5 eV of the lowest in r²SCAN. HSE06's and rev-vdW-DF2's formation energies haven't been checked against measurements. HSE06's value rests on elemental Ti, and a hybrid is poorly suited to a metal with partly filled d bands.", "r²SCAN": {"program": "VASP, shifted towards our DFT code", "charge": -2, "energy_eV": 7.43}, "HSE06": {"program": "our DFT code", "charge": -2, "energy_eV": 7.38, "by_charge_with_fermi_level_at_valence_band_top_eV": {"0": 9.68, "−2": 11.54}}, "rev-vdW-DF2": {"program": "VASP, shifted towards our DFT code", "charge": -2, "energy_eV": 7.31}, "agreement": {"on_the_sign": "they agree", "spread_eV": 0.12, "spread_as_percent_of_the_mean_size": 2}}, "explaining_quantities": {"about": "These are for the first supercell, and the charges that came out stable, except those whose energy is only an estimate. Each functional relaxes from the last one's structure, and stops once it's predicted to gain under 8 meV more (16 in r²SCAN, after its first step), so distances may be a few hundredths of an Å off its own minimum, or still the last one's. One k-point can split bonds that should be equal, by as much as 6% for a soft centre in a narrow gap, and so a splitting of that size doesn't show a real distortion. A guest's move off its site may be false too. Orbitals are Kohn–Sham ones at the supercell's one k-point, which misses the band edges, and count from that functional's own valence-band top with no correction for the cell's charge, so they aren't transition levels. The nearest atoms needn't all be bonded.", "host_band_edges_on_r²SCAN's_structure_with_the_mean_potentials_aligned": {"r²SCAN": {"valence_band_top_eV": 0.0, "conduction_band_bottom_eV": 2.83}, "HSE06": {"valence_band_top_eV": -0.73, "conduction_band_bottom_eV": 3.23}}, "host_static_permittivity_in_r²SCAN_principal_values": [23.8, 46.5, 46.5], "r²SCAN": {"moments_and_shares": "within VASP's atomic spheres", "nearest_atoms_of_the_replaced_atom_Å": {"O": [1.89, 1.89, 1.9, 2.13, 2.14, 2.14]}, "by_charge": {"0": {"nearest_atoms_Å": {"O": [2.2, 2.21, 2.23, 2.56]}, "guest_off_its_site_Å": 0.12, "largest_move_of_a_host_atom_Å": 0.87, "the_cell's_moment_μB": 0, "highest_filled_orbital": {"eV": -0.14, "percent_on_the_guest": 0}, "lowest_empty_orbital": {"eV": 2.84, "percent_on_the_guest": 7}}, "-2": {"no_atom_moved_in_this_functional": true, "nearest_atoms_Å": {"O": [2.21, 2.21, 2.21, 2.21, 2.22, 2.23]}, "guest_off_its_site_Å": 0.1, "largest_move_of_a_host_atom_Å": 0.26, "the_cell's_moment_μB": 0, "highest_filled_orbital": {"eV": -0.14, "percent_on_the_guest": 0}, "lowest_empty_orbital": {"eV": 2.93, "percent_on_the_guest": 0}}}}, "HSE06": {"moments_and_shares": "Hirshfeld's and Voronoi's, in our DFT code", "nearest_atoms_of_the_replaced_atom_Å": {"O": [1.85, 1.85, 1.86, 2.18]}, "by_charge": {"0": {"nearest_atoms_Å": {"O": [2.2, 2.21, 2.21, 2.22, 2.6]}, "guest_off_its_site_Å": 0.17, "largest_move_of_a_host_atom_Å": 0.88, "the_cell's_moment_μB": 0, "highest_filled_orbital": {"eV": -0.17, "percent_on_the_guest": 0}, "lowest_empty_orbital": {"eV": 4.36, "percent_on_the_guest": 0}}, "-2": {"nearest_atoms_Å": {"O": [2.21, 2.21, 2.22, 2.24, 2.24, 2.25]}, "guest_off_its_site_Å": 0.13, "largest_move_of_a_host_atom_Å": 0.3, "the_cell's_moment_μB": 0, "highest_filled_orbital": {"eV": -0.2, "percent_on_the_guest": 0}, "lowest_empty_orbital": {"eV": 4.31, "percent_on_the_guest": 0}}}}, "DD-RSH-CAM": {"moments_and_shares": "Hirshfeld's and Voronoi's, in our DFT code", "nearest_atoms_of_the_replaced_atom_Å": {"O": [1.84, 1.84, 1.85, 2.2, 2.2]}, "by_charge": {"0": {"nearest_atoms_Å": {"O": [2.2, 2.21, 2.21, 2.22, 2.22, 2.6]}, "guest_off_its_site_Å": 0.18, "largest_move_of_a_host_atom_Å": 0.85, "the_cell's_moment_μB": 0, "highest_filled_orbital": {"eV": -0.17, "percent_on_the_guest": 0}, "lowest_empty_orbital": {"eV": 5.39, "percent_on_the_guest": 0}}, "-2": {"nearest_atoms_Å": {"O": [2.21, 2.22, 2.23, 2.25, 2.25, 2.26]}, "guest_off_its_site_Å": 0.12, "largest_move_of_a_host_atom_Å": 0.31, "the_cell's_moment_μB": 0, "highest_filled_orbital": {"eV": -0.2, "percent_on_the_guest": 0}, "lowest_empty_orbital": {"eV": 5.35, "percent_on_the_guest": 0}}}}}, "structure": {"host": {"relaxed_in": "r²SCAN", "relaxed_by": "our DFT code", "cell": {"a": 5.68, "c": 6.994}, "sites": [["Ba", "3a", 0, 0, 0], ["Ti", "3a", 0, 0, 0.4865], ["O", "9b", 0.1634, 0.8366, 0.3496]], "starting_structure": "a measured one from the Crystallography Open Database"}, "defect_in_r²SCAN": {"supercell_vectors_Å": [[-5.68, 6.558, -4.663], [2.84, 8.198, 4.663], [5.68, 6.558, -4.663]], "the_16_nearest_atoms_from_the_guest_by_charge_Å": {"0": [["O", -1.5, 0.89, 1.32], ["O", 0.0, 1.75, -1.32], ["O", -0.01, -1.81, 1.26], ["O", 1.55, -0.92, -1.28], ["O", 1.6, 0.88, 1.28], ["O", -2.22, -0.77, -1.02], ["Ba", 0.01, 3.23, 1.13], ["Ba", 2.83, -1.62, 1.12], ["Ba", 0.01, 0.02, 3.46], ["Ba", 2.83, 1.62, -1.17], ["Ba", 0.05, -3.29, -1.15], ["Ba", -2.83, 1.75, -1.19], ["Ba", -2.83, -1.68, 1.3], ["Ba", 0.05, 0.04, -3.56], ["O", -3.75, -0.83, -1.1], ["Ti", -2.85, 1.69, 2.24]], "-2": [["O", 1.57, -0.92, -1.25], ["O", -0.02, 1.82, -1.25], ["O", -1.58, -0.92, -1.25], ["O", 1.52, 0.91, 1.33], ["O", -1.54, 0.88, 1.34], ["O", 0.0, -1.79, 1.32], ["Ba", 2.83, -1.64, 1.15], ["Ba", -0.01, -3.26, -1.18], ["Ba", 2.82, 1.63, -1.19], ["Ba", -2.84, -1.64, 1.14], ["Ba", -0.02, 3.28, 1.13], ["Ba", 0.0, -0.01, 3.48], ["Ba", -2.83, 1.64, -1.18], ["Ba", -0.01, 0.01, -3.5], ["Ti", 2.88, 1.68, 2.27], ["Ti", -2.9, 1.66, 2.27]]}}}, "notes": {"on all the methods": ["Charges from 0 to −2 were calculated, in a supercell of 60 atoms whose images lie 9.8 Å apart. There, at one mean-value k-point, away from Γ, VASP relaxed 30 defect structures with PBEsol, and then, with r²SCAN, the best at each charge that the defect held. A relaxation stops, often at its first step in the second functional, once it is predicted to gain under 4 meV more in the first or 8 meV in the second (16 after its first step), and that gain is counted. One that runs out of steps may have up to 50 meV left. The size correction (after Kumagai and Oba) uses a static permittivity of 24 to 47 by axis. Of the structures in PBEsol, 4 began from random distortions, at a charge of −2. Where PBEsol left other forms near the best there, the lowest few were relaxed in r²SCAN too. Last, at 0, nine in PBEsol began with two of the host's O atoms joined, which led to a lower state at a charge of 0. That stage, with its finds carried to nearby charges, lowered the first supercell's own state by 1.39 eV at 0. Since the first supercell's size can decide between close structures, one more of them, at a charge of −2, was relaxed in r²SCAN in a larger one too. No clearly lower state came of that.", "No run was made at a positive charge, since the search stops where PBEsol shows no level of the defect's own for more holes, so such a state isn't ruled out.", "This Cd has no valence electron left to give once the defect's charge is −2, so at 0 the further holes are on the host's atoms.", "Only the nearest neighbours are listed, so longer bonds may be left out.", "Every value leaves out spin–orbit coupling, which in r²SCAN hardly changes the host's gap.", "The host was relaxed with its symmetry kept. On a coarser k-mesh that both codes took, VASP's gap with the supercell's PAW files differs from our DFT code's in HSE06 by −0.079 eV (−2.0%), and in DD-RSH-CAM by −0.089 eV (−1.8%). The conduction-band bottom is set by our DFT code's gap, so depths below it from VASP's cells would change by as much against VASP's own.", "DD-RSH-CAM's share of exact exchange comes from the electronic permittivity in r²SCAN, and wasn't made self-consistent. Fitted to the screening in the random-phase approximation on r²SCAN's bands, its inverse range is 1.46 Å⁻¹.", "The search can still miss a lower structure. In 91 settled defects of a random sample, twelve further random starting structures at each charge that they held lowered the least energy at some Fermi level by over 0.1 eV in 11, in r²SCAN's first supercell. The median of those falls was 0.4 eV (17% of the gap), and the largest 1.9 eV. Counting unstable charges too, 27 of 424 states fell by over 0.1 eV. This record's values include no such further random structures.", "To scale any error here, 0.1 eV is 2.5% of this crystal's gap in HSE06. The tests and other runs of ours that the methods' notes cite mostly used earlier builds of the programs."], "on r²SCAN": ["Aligned by the mean electrostatic potential, HSE06's valence-band top lies 0.73 eV below r²SCAN's, and its conduction-band bottom 0.41 eV above r²SCAN's, whose gap is 2.83 eV with the supercell's settings. Unless it is said below, a deep level stays put while those edges move, so its depth changes by that edge's shift.", "With r²SCAN, VASP also relaxed the states that are stable or nearly so in a larger supercell, of 130 atoms whose images lie 12.7 Å apart, and corrected them likewise. That changed their energies by +0.08 eV at 0, +0.08 eV at −1 with the hole trapped and +0.14 eV at −2. The results include those changes, while the structures and the relaxation that follows a capture are the first cell's. Any other charge takes the change of the nearest one that was repeated without a trapped carrier. Counting from the valence-band top, the first cell alone gave (0/−2) at 0.70 eV. A still larger cell might move the formation energy by up to as much again, either way.", "The level (0/−2) takes more than one electron at once (negative U), and there the charge −1 lies 0.11 eV higher with its hole self-trapped (and its self-interaction taken out).", "At a charge of −2, it has 6 O at 2.22 Å, where Ti had 6 O at 1.87 to 2.16 Å.", "The following capture's numbers are only for information, and aren't settled, since one of its two states is never stable. At a charge of −1 the defect can capture an electron from the conduction-band bottom, which frees 3.35 eV. The atoms then move, by 2.1 amu^½ Å in mass-weighted distance, and give 0.99 eV to phonons, so the emission peaks at 2.36 eV. Of that relaxation, 0.26 eV is the correction for the cell's size, mostly for the ions' polarisation beyond it. The motion and its forces are only those within the cell. By the forces that set off that motion, the phonons' mean energy is 54 meV, and so the Huang–Rhys factor is 18. That makes the band 0.54 eV wide at half its height in the cold, and 0.62 eV at 300 K. The two states' parabolas cross 1.4 eV up, which is the classical barrier to capture without light. Any error in HSE06's gap passes into these energies. This capture is at the level (−1/−2), 0.61 eV above the valence-band top and 3.35 eV below the conduction-band bottom. That isn't among the levels above, since the state at a charge of −1 misses being stable by 0.11 eV where it comes nearest. In that state the hole traps itself. It is shared by two O, which close from 2.73 to 2.45 Å and hold 46% and 31% of its orbital.", "With the Fermi level at the valence-band top, the formation energy is 3.30 eV at a charge of −1. By these runs that charge is never stable.", "O₂ is taken as no richer than at 1000 K and 1 bar, and all else is at 0 K. With the Fermi level less than 2.00 eV below the conduction-band bottom its energy is below zero, so it would form until it had pushed the Fermi level back.", "In such a compound of Ti, HSE06's gap may be too wide as well as too narrow, and the levels' depths err with it. The edges' error also passes into the formation energies of charged states, and of those with a shallow or localised carrier.", "The chemical potentials rest on energies at 0 K in r²SCAN, by our DFT code, of the elements, the host and any competing phases, each relaxed within its symmetry and searched for lower magnetic states in small cells. Those phases were picked from lists of known and predicted crystals by earlier calculations and learned potentials' estimates, so one may have been missed. Unmeasured cells that seem to be only the host with a little of the guest weren't counted.", "Between the charges 0 and −2 this Cd's Bader charge changes by only 0.01 e, so the carriers that make that difference probably lie mostly on the host's atoms."], "on HSE06": ["Our DFT code then relaxed the perfect cell and three of the defect's structures in HSE06, on the same lattice. The perfect cell's atoms moved by up to 0.04 Å, which gained 0.23 eV, and the defect's structures were given the same moves beforehand. The valence-band top and the gap of 4.16 eV are HSE06's by our DFT code for the crystal's own cell, whose atoms were relaxed likewise, but on a k-mesh and with its symmetry kept. That widened the gap by 0.20 eV.", "At each structure's end our DFT code searched for a lower electronic state, with the net spin free. The atoms were held in that search, so it can miss a state that is lower only once they have moved. For the states that count it found none more than 0.03 eV lower.", "With r²SCAN, VASP also relaxed the states that are stable or nearly so in a larger supercell, of 130 atoms whose images lie 12.7 Å apart, and corrected them likewise. That changed their energies by +0.08 eV at 0, +0.08 eV at −1 and +0.14 eV at −2. HSE06 wasn't run in that cell, and its energies at those charges are given the same changes. Any other charge takes the change of the nearest one that was repeated without a trapped carrier. Where its own hole is spread and not trapped, that state takes the change of the one without it.", "As the Fermi level rises through the gap, the defect's charge goes from 0 to −2. (0/−2) lies 0.93 eV above the valence-band top and 3.23 eV below the conduction-band bottom. It takes more than one electron at once (negative U), and there the charge −1 lies 0.33 eV higher. No positive state was found to be stable in the gap.", "Counting from the valence-band top, the study from r²SCAN's energies, in HSE06's gap of 3.96 eV on r²SCAN's structure, has (0/−2) at 0.72 eV.", "At a charge of −2, it has 6 O at 2.21 to 2.25 Å, where Ti had 6 O at 1.83 to 2.22 Å.", "The defect's own relaxation in HSE06 gained 0.27 eV at 0, 0.13 eV at −1 and 0.10 eV at −2.", "The following capture's numbers are only for information, and aren't settled, since one of its two states isn't counted as stable. At a charge of 0 the defect can capture an electron from the conduction-band bottom, which frees 2.90 eV. Its luminescence isn't settled, since with the atoms held the charge of −1 didn't stay on the defect, so these numbers are only for information. The atoms then move, by 6.3 amu^½ Å in mass-weighted distance, and give 3.07 eV to phonons, which is more than that, so it gives off no light. Of that relaxation, 0.11 eV is the correction for the cell's size, mostly for the ions' polarisation beyond it. The motion and its forces are only those within the cell. By the forces that set off that motion, the phonons' mean energy is 12 meV, and so the Huang–Rhys factor is 266. The two states' parabolas cross 0.00 eV up, which is the classical barrier to capture without light. Any error in HSE06's gap passes into these energies. This capture is at the level (0/−1), 1.26 eV above the valence-band top and 2.90 eV below the conduction-band bottom. That isn't among the levels above, since the state at a charge of −1 misses being stable by 0.33 eV where it comes nearest. In that state, with one unpaired electron and 85% of the atoms' spin on two O, it has 6 O at 2.20 to 2.25 Å, where Ti had 6 O at 1.83 to 2.22 Å.", "In such a compound of Ti, HSE06's gap may be too wide as well as too narrow, and the levels' depths err with it."], "on DD-RSH-CAM": ["Our DFT code then relaxed the perfect cell and three of the defect's structures in DD-RSH-CAM, on the same lattice. The perfect cell's atoms moved by up to 0.04 Å, which gained 0.33 eV, and the defect's structures were given the same moves beforehand. The valence-band top and the gap of 5.19 eV are DD-RSH-CAM's by our DFT code for the crystal's own cell, whose atoms were relaxed likewise, but on a k-mesh and with its symmetry kept. That widened the gap by 0.26 eV. DD-RSH-CAM's share of exact exchange falls from 100% at short range to 19% at long range, which is the inverse of the crystal's electronic permittivity, and is half way between at 0.3 Å. Where a band edge is made of d levels whose shell isn't full, DD-RSH-CAM's gap can be far too wide: by 1 to 3 eV in the monoxides from MnO to NiO (Liu et al., 2020, J. Phys.: Condens. Matter 32, 015502). In our tests it is 0.7 eV too wide in TiO₂, whose shell is empty, and in LiCoO₂, whose cobalt has no moment, it is 6.5 eV where HSE06 gives 4.2.", "At each structure's end our DFT code searched for a lower electronic state, with the net spin free. The atoms were held in that search, so it can miss a state that is lower only once they have moved. For the states that count it found none more than 0.03 eV lower.", "With r²SCAN, VASP also relaxed the states that are stable or nearly so in a larger supercell, of 130 atoms whose images lie 12.7 Å apart, and corrected them likewise. That changed their energies by +0.08 eV at 0, +0.08 eV at −1 and +0.14 eV at −2. DD-RSH-CAM wasn't run in that cell, and its energies at those charges are given the same changes. Any other charge takes the change of the nearest one that was repeated without a trapped carrier. Where its own hole is spread and not trapped, that state takes the change of the one without it.", "As the Fermi level rises through the gap, the defect's charge goes from 0 to −2. (0/−2) lies 1.52 eV above the valence-band top and 3.67 eV below the conduction-band bottom. It takes more than one electron at once (negative U), and there the charge −1 lies 0.21 eV higher. No positive state was found to be stable in the gap.", "Counting from the valence-band top, the study from r²SCAN's energies, in HSE06's gap of 4.0 eV, has (0/−2) at 0.72 eV. That puts (0/−2) 3.24 eV below HSE06's conduction-band bottom.", "At a charge of −2, it has 6 O at 2.21 to 2.26 Å, where Ti had 6 O at 1.82 to 2.22 Å. At a charge of 0, it has 6 O at 2.20 to 2.60 Å, where Ti had 6 O at 1.82 to 2.22 Å, and one O atom has moved 0.8 Å away from the defect's site, and two O have formed a bond of 1.46 Å.", "The defect's own relaxation in DD-RSH-CAM gained 0.41 eV at 0, 0.26 eV at −1 and 0.16 eV at −2.", "The following capture's numbers are only for information, and aren't settled, since one of its two states isn't counted as stable. At a charge of 0 the defect can capture an electron from the conduction-band bottom, which frees 3.46 eV. Its luminescence isn't settled, since a carrier has a wide orbital, which in so small a cell gains too much by exchange with itself, so these numbers are only for information. The atoms then move, by 6.4 amu^½ Å in mass-weighted distance, and give 3.15 eV to phonons, so the emission peaks at 0.31 eV. By the forces that set off that motion, the phonons' mean energy is 34 meV, and so the Huang–Rhys factor is 93. That makes the band 0.77 eV wide at half its height in the cold, and 1.02 eV at 300 K. The two states' parabolas cross 0.01 eV up, which is the classical barrier to capture without light. Any error in DD-RSH-CAM's gap passes into these energies. This capture is at the level (0/−1), 1.73 eV above the valence-band top and 3.46 eV below the conduction-band bottom. That isn't among the levels above, since the state at a charge of −1 misses being stable by 0.21 eV where it comes nearest. In that state, with one unpaired electron and 72% of the atoms' spin on one O, it has 6 O at 2.22 to 2.27 Å, where Ti had 6 O at 1.82 to 2.22 Å."]}, "run_times": ["HSE06 single point, with a search for lower states, in our DFT code, 2 runs (60 atoms): 247 to 556 s each on 8 vCPUs (AMD EPYC, Intel Xeon).", "HSE06 relaxation, with a search for lower states, in our DFT code, 4 runs (60 atoms): 240 to 3,750 s each on 8 vCPUs (AMD EPYC, Intel Xeon).", "HSE06 band edges of the host in our DFT code (5 atoms): 7 s on 16 vCPUs (AMD EPYC).", "HSE06 relaxation of the host's own cell in our DFT code (5 atoms): 13 s on 8 vCPUs (AMD EPYC).", "HSE06 band edges of the host in our DFT code (5 atoms): 16 s on 8 vCPUs (Intel Xeon).", "DD-RSH-CAM single point, with a search for lower states, in our DFT code, 2 runs (60 atoms): 341 to 1,947 s each on 8 vCPUs (AMD EPYC, Intel Xeon).", "DD-RSH-CAM relaxation, with a search for lower states, in our DFT code, 4 runs (60 atoms): 403 to 2,352 s each on 8 vCPUs (AMD EPYC, Intel Xeon).", "DD-RSH-CAM band edges of the host in our DFT code (5 atoms): 13 s on 16 vCPUs (AMD EPYC).", "DD-RSH-CAM relaxation of the host's own cell in our DFT code (5 atoms): 23 s on 8 vCPUs (AMD EPYC).", "DD-RSH-CAM band edges of the host in our DFT code (5 atoms): 83 s on 8 vCPUs (Intel Xeon).", "HSE06 single point of a reference in our DFT code, 2 runs (2 atoms): 36 to 37 s each on 8 vCPUs (AMD EPYC).", "r²SCAN single point, with a search for lower states, in our DFT code, 3 runs (60 atoms): 25 to 104 s each on 8 vCPUs (AMD EPYC, Intel Xeon).", "r²SCAN single point of a reference in our DFT code, 2 runs (2 atoms): 3 to 6 s each on 8 vCPUs (AMD EPYC)."]}